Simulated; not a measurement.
{"formula": "LaPtZn2", "space_group": "Cmcm", "property": "orbital make-up of the electronic states", "method": {"name": "r²SCAN, with Löwdin's projections of the states", "program": "our DFT code", "known_error": "In our tests on 61 crystals, our DFT code and VASP agreed within 0.05 eV on a centre and 1 point on a share nine times in ten, but another choice of orbitals often changes a share by 10 to 60% of itself, and typically moves a centre by 0.1 eV, or by 0.3 for an early metal's d and 0.7 for a metal's p."}, "notes": ["Our DFT code projects the states on free atoms' orbitals, made orthogonal by Löwdin's method, and our own script averages over energy, so counts and shares are approximate.", "A shell's centre is the mean energy of the middle 80% of its filled states, over all its element's atoms, and its marks are the means around their 10% and 90% points. Its count includes its share of the bonds, so a formally empty shell has one too.", "In our tests against measurement (in arXiv:1505.05245 and arXiv:2007.11150), r²SCAN put the d states of Zn and Cd 1.6 to 3.2 eV too high.", "Energies are from the Fermi level, and states are counted down to −12 eV, or −17 for La 5d and Zn 3d. A shell may have gaps between its marks, so its centre is a mean and needn't be a level. Weight in a distant band can pull a mark far out, and the centre too.", "Densities of states are of both spins, and are converged to about 5%, except beside narrow peaks and in dips. Those at the Fermi level are averaged over about 0.1 eV, so beside a steep edge they take in its tail.", "The d shell of La is wide enough to take in part of the neighbours' states, so its weight in the filled states and at the Fermi level can be too high.", "The f shell of La is empty in the free atom, so its count is mixed in from other states, and its weight in the filled states and at the Fermi level depends much on the projection.", "These states are calculated without spin–orbit coupling, which would split Pt 5d."], "caution": "Some of these results are doubtful; see the notes after them.", "values": {"filled_shells": {"La 5d": {"electrons_per_atom": 2.6, "centre_eV": -2.7, "lower_mark_eV": -6.0, "upper_mark_eV": -0.3}, "La 4f": {"electrons_per_atom": 0.2, "centre_eV": -1.96, "lower_mark_eV": -4.7, "upper_mark_eV": -0.2}, "Pt 5d": {"electrons_per_atom": 9.1, "centre_eV": -3.56, "lower_mark_eV": -5.2, "upper_mark_eV": -2.3}, "Zn 3d": {"electrons_per_atom": 10.0, "centre_eV": -7.31, "lower_mark_eV": -7.6, "upper_mark_eV": -7.0}}, "states_at_the_fermi_level_per_eV_per_atom": 0.43, "mean_states_per_eV_per_atom_in_ranges_from_the_fermi_level": {"−1.5 to 0 eV": 0.43, "−0.3 to 0 eV": 0.47, "0 to 0.3 eV": 0.41, "0 to 1.5 eV": 0.49}, "shares_at_the_fermi_level_percent": {"La 5d": 43, "Pt 5d": 8, "La 4f": 6, "Zn 3d": 1, "the rest": 42}, "states_at_the_fermi_level_per_eV_per_atom_of_its_element": {"La 5d": 0.74, "La 4f": 0.11, "Pt 5d": 0.14, "Zn 3d": 0.008}}, "structure": {"cell": {"a": 4.268, "b": 10.058, "c": 7.479}, "sites": [["La", "4c", 0, 0.0699, 0.25], ["Pt", "4c", 0, 0.786, 0.25], ["Zn", "8f", 0, 0.3528, 0.0561]], "relaxed_in": "r²SCAN", "starting_structure": "a calculated one from the Alexandria database"}, "ground_state": {"method": "r²SCAN", "program": "our DFT code", "energy_above_hull_meV_per_atom": 11, "magnetic_order": "none"}, "notes_on_the_results": {"notes": ["Within 1.5 eV of the Fermi level the density of states, per eV and atom and averaged over about 0.1 eV, is highest (0.74) at +0.95 eV. It stays above half of that from −1.68 to +1.28 eV, which reaches beyond those 1.5 eV. Within 1.5 eV of the Fermi level it is lowest (0.19) at the upper end of that range.", "The rest of the states lies in shells that aren't named, such as most elements' outer s, or in no orbital, as between the atoms. At the Fermi level it is so large that the named shells are a poor description. Most metals' empty p shells aren't projected on, so their neighbours' counts and shares take in part of that weight."]}, "run_times": {"this_property": ["Our DFT code, r²SCAN single point with density of states (8 atoms, 405 k-points, 2,601-point k-mesh for the density of states): 26 s on 16 vCPUs (AMD EPYC)."]}}